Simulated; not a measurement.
{"formula": "TbFe4P12", "space_group": "Im-3", "property": "surface energy and work function", "of": {"face": "(2 1 1)", "terminations": ["P, with TbFe2 at 0.17 Å beneath it as cut", "P, with P at 0.18 Å and P at 0.64 Å beneath it as cut"]}, "method": {"name": "r²SCAN on a slab", "program": "our DFT code", "known_error": "In our r²SCAN tests, work functions were 0.2 eV too low on average and up to 0.7 (37 faces of 16 crystals), and five elements' mean surface energies within 21% of measurement; compounds' are untested."}, "notes": ["The slab has no spin, so any moment that Fe would take up at the face is left out.", "The surface stress is rough: in our test on one face of a metal, it went from 0.8 to 1.9 N/m with the mesh and the thickness.", "The cut breaks 10.9 Fe–P (2.23 Å), 6.8 Tb–P (2.97 Å), 5.4 P–P (2.29 to 2.33 Å) and 5.4 Tb–Fe (3.36 Å) bonds per nm², for the two new faces together.", "The slab's two sides differ, so its energy and stress are their means, and any pair of numbers is in the order of the terminations.", "The slab is bare and stoichiometric. A learned potential (PET-OMat) chose its cut and starting positions, from which r²SCAN relaxed it, with its middle held. A reconstruction may have been missed, and no other thickness was tried.", "The remaining notes are on the crystal's structure and ground state.", "Tb is calculated as trivalent, with its 4f electrons held in the core, so their moment and levels are left out. Its PAW file is pslibrary's, regenerated with an added f projector that was set by agreement with VASP.", "r²SCAN puts the magnetic metals Cr, Fe and Co too low in energy beside many of their compounds, so one that has been made can seem unstable, most of all where that element is among its competing phases."], "structure": {"cell": {"a": 7.758}, "sites": [["Tb", "2a", 0, 0, 0], ["Fe", "8c", 0.25, 0.25, 0.25], ["P", "24g", 0, 0.15, 0.3522]], "relaxed_in": "r²SCAN", "starting_structure": "a calculated one from the Materials Project", "slab": {"atoms": 68, "thickness_A": 12.7, "surface_cell": {"a": 6.72, "b": 10.97, "gamma": 90.0}}}, "values": {"mean_surface_energy_J_per_m2": 1.79, "work_function_eV": [4.07, 5.13], "mean_tensile_surface_stress_averaged_over_directions_N_per_m": 0.2, "outer_atoms_move_out_from_slab_middle_A": [{"P": -0.09}, {"P": -0.17}]}, "ground_state": {"method": "r²SCAN", "program": "our DFT code", "energy_above_hull_meV_per_atom": 24, "magnetic_order_without_4f_moments": "none"}, "notes_on_the_results": {"notes": ["Another cut of this face gives 1.86 J/m², as the mean of its two sides."]}, "run_times": {"this_property": ["The learned potential PET-OMat, first guess at the structure, which DFT may not use (17 atoms): 12 s on 4 vCPUs (AMD EPYC).", "The learned potential PET-OMat, screening and relaxations of candidate slabs, 4 runs: from 59 s (at most 112 atoms, 1 face) to 3.2 min (at most 112 atoms, 7 faces) on 16 vCPUs, summing to 9.5 min.", "Our DFT code, r²SCAN relaxation in a fixed cell, 4 runs (cell with vacuum): from 45 s (34 atoms, 36 k-points, 6 steps) to 4.3 min (68 atoms, 24 k-points, 12 steps) on 16 vCPUs (AMD EPYC), summing to 9.2 min.", "Our DFT code, r²SCAN single point, 7 runs: from 47 s (17 atoms, 833 k-points) to 2.9 min (68 atoms, 45 k-points, cell with vacuum) on 16 vCPUs (AMD EPYC), summing to 11 min.", "Together these used 7.9 vCPU-hours.", "These runs were for 4 cuts of its faces together."]}}